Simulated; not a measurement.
{"formula": "LiPbVO5", "space_group": "C2/c", "property": "effective masses", "method": {"name": "r²SCAN without spin–orbit coupling or phonons, as the bare bands' conductivity masses, averaged over each edge's carriers at 300 K", "program": "The DFT code and BoltzTraP2 26.3.1", "known_error": "We have no test on bands as narrow as its holes', whose masses depend strongly on the functional, and whose real carriers often hop as small polarons, while in our tests the electrons' masses of 12 semiconductors were 8% off HSE06's."}, "notes": ["A carrier's mass is the harmonic mean over directions.", "The distance to the next band is the least at one k-point, among the states within 0.1 eV of the edge.", "Coordinates of k are in the reciprocal axes of the conventional cell.", "The remaining notes are on the crystal's structure and ground state.", "The gap in r²SCAN is typically 20 to 30% too narrow, by our tests."], "values": {"electron_mass_mₑ": 1.1, "electron_masses_by_direction_mₑ": {"at 6° from c": 0.77, "at 6° from the normal to the bc plane": 1.3, "along b": 1.7}, "electron_density_of_states_mass_mₑ": 1.2, "effective_density_of_conduction_states_at_300_K_per_cm3": 3.1e+19, "conduction_bottom_at": "zone-boundary point k = (0, 1, 0)", "distance_to_the_next_conduction_band_eV": 1.74, "hole_mass_mₑ": 5.9, "hole_masses_by_direction_mₑ": {"at 18° from c": 3.5, "at 18° from the normal to the bc plane": 7.7, "along b": 11}, "hole_density_of_states_mass_mₑ": 9.0, "effective_density_of_valence_states_at_300_K_per_cm3": 6.7e+20, "valence_top_at": "Γ", "distance_to_the_next_valence_band_eV": 0.02}, "structure": {"cell": {"a": 7.977, "b": 8.506, "c": 7.541, "beta": 118.42}, "sites": [["Li", "4e", 0, 0.3178, 0.25], ["Pb", "4a", 0, 0, 0], ["V", "4e", 0, 0.6302, 0.25], ["O", "4e", 0, 0.0962, 0.25], ["O", "8f", 0.0008, 0.2545, 0.9351], ["O", "8f", 0.1861, 0.4991, 0.343]], "relaxed_in": "r²SCAN", "starting_structure": "a calculated one from the Alexandria database"}, "ground_state": {"method": "r²SCAN", "program": "dft", "energy_above_hull_meV_per_atom": 62, "magnetic_order": "none"}, "run_times": {"this_property": ["r²SCAN single point with band energies, 5 runs (16 atoms, 45 k-points): from 6 s (bands at 269 k-points) to 27 s (bands at 293 k-points) on 16 vCPUs, summing to 60 s.", "BoltzTraP2, band interpolation and Boltzmann transport (16 atoms, 7 bands, 594 irreducible k-points): 9 s on 4 vCPUs (AMD EPYC).", "Together these used 17 vCPU-minutes."]}}